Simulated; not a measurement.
{"formula": "TeO3", "space_group": "R-3c", "property": "point defect", "of": {"defect": "interstitial Te"}, "method": {"name": "r²SCAN supercell at one k-point, searched from several starting structures in PBEsol, corrected for its size, and set against HSE06's band edges", "program": "VASP 6.6.1, with our DFT code for the band edges and the permittivity, and pydefect 0.10.1 for the correction", "known_error": "This sort of defect wasn't checked systematically, but donors' levels deeper than 0.1 eV were 0.4 eV from measured ones on average, and anion vacancies' 0.6 eV; formation energies were 0.5 eV off for Schottky and Frenkel pairs, nearly all in halides, and a like calculation of neutral oxygen vacancies was 0.8 eV off."}, "notes": ["Charges from +6 to +2 were calculated, in a supercell of 64 atoms whose images lie 9.9 Å apart. There, at one mean-value k-point, away from Γ, VASP relaxed 19 defect structures with PBEsol, and then, with r²SCAN, the best at each charge that the defect held. A relaxation stops, often at its first step in the second functional, once it is predicted to gain under 4 meV more in the first or 8 meV in the second, and that gain is counted. One that runs out of steps may have up to 50 meV left. The size correction (after Kumagai and Oba) uses a static permittivity of 11.6 to 14.7 by axis.", "The remaining notes are on the crystal's structure and ground state.", "The gap in r²SCAN is typically 20 to 30% too narrow, by our tests."], "caution": "Some of these results are doubtful; see the notes after them.", "structure": {"cell": {"a": 4.945, "c": 13.079}, "sites": [["Te", "6b", 0, 0, 0], ["O", "18e", 0.3644, 0, 0.25]], "relaxed_in": "r²SCAN", "starting_structure": "a measured one from the Crystallography Open Database"}, "values": {"host_band_gap_eV": 2.93, "stable_charges": null, "transition_levels": [{"charges": "+6/+5", "above_valence_band_eV": 0.58, "below_conduction_band_eV": 2.35}, {"charges": "+5/+4", "above_valence_band_eV": 0.58, "below_conduction_band_eV": 2.35}, {"charges": "+4/+3", "above_valence_band_eV": null, "below_conduction_band_eV": null}], "formation_energy_with_fermi_level_at_valence_band_top_eV": {"+6": -5.61, "+5": -5.04, "+4": -4.45, "+3": null}, "formation_energy_with_fermi_level_in_mid_gap_eV": 1.41, "growth_for_these_energies": {"chemical_potentials_from_elements_at_0_K_eV": {"Te": -2.39}, "in_equilibrium_with": ["solid Te₂O₅ from the Materials Project"]}, "unpaired_electrons": {"+6": 0, "+5": 1, "+4": 0, "+3": 1}}, "ground_state": {"method": "r²SCAN", "program": "our DFT code", "energy_above_hull_meV_per_atom": 0, "magnetic_order": "none"}, "notes_on_the_results": {"notes": ["Aligned by the mean electrostatic potential, HSE06's valence-band top lies 0.90 eV below r²SCAN's, and its conduction-band bottom 0.14 eV above r²SCAN's, whose gap is 1.90 eV with the supercell's settings. These values leave out spin–orbit coupling, which hardly changes the ground state's gap. Unless it is said below, a deep level stays put while those edges move, so its depth changes by that edge's shift.", "It isn't known whether the defect can turn negative.", "At a charge of +4, it has 6 O at 2.09 to 2.29 Å. At a charge of +5, with one unpaired electron and 75% of the atoms' spin on one Te and three O, it has 6 O at 2.02 to 2.11 Å. At a charge of +2, it has 6 O at 2.03 to 2.15 Å. At a charge of +6, it has 6 O at 1.91 to 1.97 Å.", "By these energies the crystal can't form from O₂ at 1000 K and 1 bar (−1.10 eV for O), so the growth that needs the least of that gas is taken, whether or not it is the best. From its element at 0 K, whatever else that would form, it costs 2.39 eV less.", "The following capture's numbers are only for information, and aren't settled, since the energy of one of its two charges isn't. At a charge of +2 the defect can capture a hole from the valence-band top, which frees 1.98 eV. The atoms then move, by 4.7 amu^½ Å in mass-weighted distance, and give 0.78 eV to phonons, so the emission peaks at 1.20 eV. Of that relaxation, 0.31 eV is the correction for the cell's size, mostly for the ions' polarisation beyond it. The motion and its forces are only those within the cell. By the forces that set off that motion, the phonons' mean energy is 76 meV, and so the Huang–Rhys factor is 10. That makes the band 0.57 eV wide at half its height in the cold, and 0.60 eV at 300 K. The two states' parabolas cross 0.46 eV up, which is the classical barrier to capture without light. Any error in HSE06's gap passes into these energies. This capture is at the level (+3/+2), 1.98 eV above the valence-band top and 0.95 eV below the conduction-band bottom. That isn't among the levels above, since the state at a charge of +3 misses being stable by 0.20 eV where it comes nearest. In that state, with one unpaired electron, it has 6 O at 2.11 to 2.20 Å.", "At a charge of +6 the correction for the cell's size is 7.6 eV. It takes the charge as a point, and hasn't been tested here at so high a charge, so what rests on that state is less sure than usual.", "These further numbers aren't settled. With a calculated band mass of 0.53 free-electron masses, a hydrogen-like model would bind the electron at a charge of +1 by roughly 0.18 eV.", "The charge +3 misses being stable by 0.20 eV. But its electron is taken to move with the conduction-band bottom from r²SCAN to HSE06, which adds 0.14 eV, while those at +2 aren't, in much the same structure. So it may be stable, and its energy and levels aren't settled. Whether a charge more negative than +3 is stable isn't known, since that turns on an energy that this method can't give.", "These numbers aren't settled, and are only for information. The charges that came out stable are +6, +5, +4, +2, +1 and 0. With the Fermi level at the valence-band top, the formation energy came out at −2.08 eV at a charge of +3, −0.10 eV at +2, 2.65 eV or less at +1 and 5.54 eV or less at 0. A bound isn't a run's energy, but that of the next charge with a weakly bound carrier added. Counted from the valence-band top, the runs put the level (+4/+2) at 2.18 eV.", "With the Fermi level less than 1.11 eV above the valence-band top its energy is below zero, so it would form until it had pushed the Fermi level back.", "The size correction reaches 7.6 eV, so the energy at a charge of +6, +5, +4 and +3 is less sure. The level (+6/+5) lies inside r²SCAN's own valence band, and would leave the gap if it moved with that edge to HSE06's. The level (+5/+4) lies inside r²SCAN's own valence band, and would leave the gap if it moved with that edge to HSE06's. By this method, the last hole at a charge of +6 and +5 is bound hardly more deeply, if at all, than one that traps itself in the perfect crystal, which gains 0.48 eV with its self-interaction avoided. So it may belong or pass to the host, and those charges may not be stable. The charge +5 is stable by only 0.01 eV, which is within this method's error, so it may not be stable at all. Each charge's spin was chosen in PBEsol, at a k-point that splits degenerate levels, so a higher one may be the true one. Only the nearest neighbours are listed, so longer bonds may be left out. HSE06 often makes so wide a gap too narrow, by a few tenths of an eV or, in the widest, by over 2 eV, so levels may lie further from one edge or both than is given, and one just inside the true gap may be missed. The edges' error also passes into the formation energies of charged states, and of those with a shallow or localised carrier."]}, "run_times": {"this_property": ["Our DFT code, r²SCAN single point (8 atoms, 100 k-points): 5 s on 4 vCPUs (AMD EPYC).", "Our DFT code, HSE06 single point with band energies (8 atoms, 100 k-points, bands at 2 k-points): 22 s on 16 vCPUs (AMD EPYC).", "Our DFT code, r²SCAN single point with band energies (8 atoms, 6×6×6 k-mesh, bands at 4 k-points): 5 s on 4 vCPUs (AMD EPYC).", "Our DFT code, r²SCAN DFPT Γ-point phonons, permittivity and Born charges with their ground state (8 atoms, 196 k-points, 196-point k-mesh for the density and further k-points of its own for the field's response): 22 s on 16 vCPUs (AMD EPYC).", "pydefect, finite-size charge corrections, 26 runs: 2 to 3 s each on 4 vCPUs (AMD EPYC), summing to 67 s.", "Its runs, timed or not, include those on the perfect crystal, and any on an element, but not those behind its hull of competing phases."]}}